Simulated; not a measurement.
{"reaction": "SiI(OMe)3 → SiI(OMe)2 + OMe", "what": "Loss of OMe from iodotrimethoxysilane as a radical, in the gas", "ligands": {"OMe": "methoxo"}, "about": "Each species is calculated as one uncharged molecule in vacuum, in its lowest form found, whatever its form in a real solid, liquid or vapour. Molecules are chosen to fill series, and some have never been made.", "series": ["Loss of OMe from MI(OMe)3 as a radical, in the gas", "Loss of X from SiIX3 as a radical, in the gas", "Loss of OMe from Si(OMe)3Z as a radical, in the gas"], "method": {"program": "The DFT code, in Gaussian basis sets, with all electrons and scalar relativity (X2C).", "structures": "Shapes, conformers and spins were searched with the learned potential OrbMol-v2. The lowest few of each spin were then relaxed in PBE0-D3(BJ), which also gave the harmonic vibrations. That used x2c-TZVPPall on C and H, and the energies' basis on other atoms.", "energies": "Single points on those structures, each with a search for lower electronic states, in x2c-TZVPPall (quadruple zeta from K on) with added diffuse functions, and with no counterpoise correction. Open shells are unrestricted, and so is a singlet where that lowers it. Each species has the spin that is lowest in ωB97M-V, which is the main method. ωB97M(2) is a double hybrid.", "CCSD(T)": "On restricted Hartree–Fock orbitals, in x2c-TZVPPall, plus MP2's change on going to x2c-QZVPPall with added diffuse functions. Hf to Hg instead have cc-pwCVTZ-PP and cc-pwCVQZ-PP, with core potentials. The valence is correlated, with any shells just under it, and the rest is frozen. It isn't extrapolated to a complete basis.", "thermal_terms": "An ideal gas at 1 bar, of rigid rotors with PBE0-D3(BJ)'s unscaled harmonic vibrations. The entropy of modes under about 100 cm⁻¹ is damped by Grimme's formula. Only one conformer counts, so entropies and free energies of floppy molecules are rough. All the methods share these terms, and the spin–orbit shift.", "charges_and_bond_orders": "Intrinsic charges and spin populations come from the DFT code's own form of intrinsic atomic orbitals, and bond orders are Wiberg–Mayer indices in similar orbitals.", "spin_orbit_coupling": "Its shift is that of self-consistent two-component PBE0, in a triple-zeta basis with spin–orbit core potentials on heavy atoms. A light degenerate radical has its first-order lowering instead, and a free F, Cl or Br atom has its hydride's shift plus that lowering (an atom's from the DFT code's built-in PBE atom)."}, "check_against_measurements": "This reaction counts as unchecked, as the check had too few cases like it. On 36 measured main-group bond enthalpies (nearly all to H, halogens or alkyls, and none of them to Ga or In), ωB97M-V is off by a mean of 10 kJ/mol (3.1%), and passes the marks that were set beforehand.", "check_of_the_search": "Of 139 random reactions that were searched again, with 2.5 times the effort and other random starts, 0 of 263 species and 2 of 32 saddles came out over 4 kJ/mol lower. The largest fall in a barrier was 41 kJ/mol (13%). The reaction enthalpies moved by a mean of 0.1 kJ/mol (0.04%). That leaves out 1 whose repeat hadn't ended.", "products_less_reactants": {"enthalpy_at_298_K_kJ_per_mol": {"ωB97M-V": 496.4, "PBE0-D3(BJ)": 464.5, "r²SCAN-D4": 458.4, "ωB97M(2)": 500.0, "CCSD(T)": 504.7}, "agreement": "The 5 values agree on its sign. They span 46 kJ/mol, or 9% of ωB97M-V's.", "its_parts_kJ_per_mol": {"ωB97M-V electronic energy": 514.6, "spin–orbit shift": -1.5, "PBE0-D3(BJ) zero-point energy": -19.9, "heating to 298 K": 3.2}, "PBE0-D3(BJ)_entropy_at_298_K_J_per_mol_K": 188, "ωB97M-V_Gibbs_energy_at_1_bar_kJ_per_mol": {"298 K": 440, "500 K": 401, "700 K": 363}, "D3(BJ)_dispersion's_part_of_PBE0's_value_kJ_per_mol": 10.3}, "the_broken_bond_in_PBE0-D3(BJ)": {"ligand": "OMe", "distances_Å": {"Si–O": 1.614}, "bond_order": 0.8, "relaxed_force_constant_N_per_m": 511, "ligand's_intrinsic_charge_e": -0.43, "ligand's_Bader_charge_e": -0.81, "electronic_energy_to_part_the_unrelaxed_fragments_kJ_per_mol": 492, "their_relaxation_afterwards_kJ_per_mol": {"the rest": -4, "the ligand": -6}}, "ceilings_on_the_rate": {"method": "A rough ceiling, as no path was searched: the equilibrium constant, times the rate at which the two products would rejoin if every collision of hard spheres 5 Å across did so, and at most kT/h. A barrier to rejoining, a change of spin or the need to line up makes the real rate lower, perhaps by powers of ten. It's the forward rate alone, in the high-pressure limit, so a small molecule at a reactor's pressure can be far slower, and a surface far faster. The rates aren't checked against measurements, and an error of 10 kJ/mol changes one 8-fold at 300 °C. The methods share their entropies, whose error can be tenfold too, and isn't in the spread.", "200 °C": {"log10_of_the_rate_per_s": {"ωB97M-V": -35.0, "PBE0-D3(BJ)": -31.5, "r²SCAN-D4": -30.8, "ωB97M(2)": -35.4, "CCSD(T)": -35.9}, "spread_across_methods_in_powers_of_ten": 5.1, "in_ωB97M-V": {"set_by": "the products' parting", "ΔH_kJ_per_mol": 496, "log10_of_the_prefactor_of_exp(−ΔH/RT)_per_s": 19.7}}, "300 °C": {"log10_of_the_rate_per_s": {"ωB97M-V": -25.5, "PBE0-D3(BJ)": -22.6, "r²SCAN-D4": -22.0, "ωB97M(2)": -25.8, "CCSD(T)": -26.2}, "spread_across_methods_in_powers_of_ten": 4.2, "in_ωB97M-V": {"set_by": "the products' parting", "ΔH_kJ_per_mol": 495, "log10_of_the_prefactor_of_exp(−ΔH/RT)_per_s": 19.7}}, "400 °C": {"log10_of_the_rate_per_s": {"ωB97M-V": -18.8, "PBE0-D3(BJ)": -16.3, "r²SCAN-D4": -15.8, "ωB97M(2)": -19.0, "CCSD(T)": -19.4}, "spread_across_methods_in_powers_of_ten": 3.6, "in_ωB97M-V": {"set_by": "the products' parting", "ΔH_kJ_per_mol": 494, "log10_of_the_prefactor_of_exp(−ΔH/RT)_per_s": 19.6}}}, "species": [{"species": "SiI(OMe)3", "name": "iodotrimethoxysilane", "formula": "C3H9IO3Si", "spin": "singlet", "starts_relaxed": {"by the learned potential": 32, "by DFT, until clearly higher": 1}, "in_PBE0-D3(BJ)": {"bonds_to_the_centre": [{"ligand": "I", "count": 1, "distances_Å": {"Si–I": 2.46}, "bond_order": 0.86, "relaxed_force_constant_N_per_m": 166, "ligand's_intrinsic_charge_e": -0.26}, {"ligand": "OMe", "count": 3, "distances_Å": {"Si–O": 1.614}, "bond_order": 0.8, "relaxed_force_constant_N_per_m": 511, "ligand's_intrinsic_charge_e": -0.43}], "angles_degrees": {"I–Si–O": [109], "O–Si–O": [110]}, "centre's_charge_e": {"intrinsic": 1.56, "Bader": 3.08}, "dipole_moment_D": 0.4, "highest_filled_level_eV": -7.62, "orbital_gap_eV": 7.38, "zero_point_energy_kJ_per_mol": 342.0, "entropy_at_298_K_J_per_mol_K": 461, "strongest_harmonic_infrared_bands_[cm⁻¹,km/mol]": [[420, 137], [710, 202], [1156, 606], [1219, 329], [3035, 141]], "atoms_Å": "Si 0.000 0.000 0.000; I -1.293 1.368 1.584; C 0.096 1.901 -1.908; O -0.205 0.585 -1.490; H 1.168 2.097 -1.834; H -0.444 2.636 -1.305; H -0.213 2.000 -2.947; C -1.853 -1.950 -0.167; O -0.526 -1.524 0.070; H -1.897 -3.021 0.024; H -2.143 -1.759 -1.202; H -2.553 -1.440 0.501; C 2.106 -0.317 1.651; O 1.561 0.062 0.404; H 3.173 -0.096 1.628; H 1.966 -1.386 1.827; H 1.644 0.244 2.467"}}, {"species": "SiI(OMe)2", "name": "iododimethoxosilicon", "formula": "C2H6IO2Si", "spin": "doublet", "⟨S²⟩_in_ωB97M-V": 0.753, "starts_relaxed": {"by the learned potential": 32, "by DFT, until clearly higher": 2}, "in_PBE0-D3(BJ)": {"bonds_to_the_centre": [{"ligand": "I", "count": 1, "distances_Å": {"Si–I": 2.493}, "bond_order": 0.94, "relaxed_force_constant_N_per_m": 139, "ligand's_intrinsic_charge_e": -0.22}, {"ligand": "OMe", "count": 2, "distances_Å": {"Si–O": 1.626}, "bond_order": 0.87, "relaxed_force_constant_N_per_m": 469, "ligand's_intrinsic_charge_e": -0.41}], "angles_degrees": {"I–Si–O": [111], "O–Si–O": [104]}, "centre's_charge_e": {"intrinsic": 1.04, "Bader": 2.14}, "centre's_intrinsic_spin_population": 0.67, "dipole_moment_D": 0.83, "highest_filled_level_eV": -6.04, "orbital_gap_eV": 3.36, "zero_point_energy_kJ_per_mol": 226.6, "entropy_at_298_K_J_per_mol_K": 415, "strongest_harmonic_infrared_bands_[cm⁻¹,km/mol]": [[361, 76], [756, 155], [1138, 448], [1207, 160], [3035, 108]], "atoms_Å": "Si 0.000 0.000 0.000; I -0.195 2.389 -0.688; C 0.351 -0.944 -2.516; O 0.732 -0.879 -1.156; H 0.334 0.052 -2.966; H -0.633 -1.405 -2.629; H 1.088 -1.556 -3.033; C 0.855 0.546 2.512; O 0.978 -0.153 1.290; H 0.876 1.627 2.349; H 1.701 0.264 3.137; H -0.070 0.280 3.029"}}, {"species": "OMe", "name": "methoxyl radical", "formula": "CH3O", "smiles": "C[O]", "spin": "doublet", "⟨S²⟩_in_ωB97M-V": 0.754}], "run_times": ["search over shapes, conformers and spins, with the learned potential OrbMol-v2, 3 runs (5 to 17 atoms): 16 to 63 s each on 4 vCPUs (AMD EPYC).", "PBE0-D3(BJ) relaxations and vibrations, in the DFT code (17 atoms): 153 s on 8 vCPUs (AMD EPYC).", "single points in four functionals, with PBE0's charges and bond orders, in the DFT code (17 atoms): 159 s on 8 vCPUs (AMD EPYC).", "PBE0-D3(BJ) relaxations and vibrations, in the DFT code, 2 runs (5 to 12 atoms): 26 to 333 s each on 4 vCPUs (AMD EPYC).", "single points in four functionals, with PBE0's charges and bond orders, in the DFT code, 2 runs (5 to 12 atoms): 17 to 112 s each on 4 vCPUs (AMD EPYC).", "PBE0 single points without and with spin–orbit coupling, in the DFT code (17 atoms): 13 s on 8 vCPUs (AMD EPYC).", "CCSD(T) in a triple-zeta basis, and MP2 in a quadruple-zeta one, in the DFT code, 2 runs (12 to 17 atoms): 405 to 525 s each on 16 vCPUs (AMD EPYC).", "PBE0 single points without and with spin–orbit coupling, in the DFT code, 2 runs (5 to 12 atoms): 7 to 42 s each on 4 vCPUs (AMD EPYC).", "CCSD(T) in a triple-zeta basis, and MP2 in a quadruple-zeta one, in the DFT code (5 atoms): 16 s on 4 vCPUs (AMD EPYC).", "PBE0-D3(BJ) single points of the two unrelaxed fragments, in the DFT code (12 atoms): 12 s on 4 vCPUs (AMD EPYC)."]}